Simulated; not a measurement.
{"formula": "MgAl2O4", "space_group": "Fd-3m", "property": "sound speeds, the Debye temperature, and rough estimates of the thermal conductivity", "method": {"name": "Christoffel's equation for sound, starting from the crystal as relaxed in BEEF-vdW", "program": "VASP 6.6.1", "run_in": "BEEF-vdW", "by_quantity": ["Debye temperature, longitudinal speed of sound, transverse speed of sound: BEEF-vdW, from the elastic constants"], "in_general": "The elastic constants, from strained cells in the ground state's own method, give the speeds and the Debye temperature. Cahill's model gives the conductivity of a glass, and Slack's formula a rough one for the crystal, with no scattering calculated and the anharmonicity guessed from Poisson's ratio. In our test on 51 measured crystals, with r²SCAN's elastic constants, Slack's was typically off by a factor of 2.6, either way. The ground state's own program gives the stresses. Our own scripts fit the elastic constants to them, and apply the published formulas."}, "values": {"longitudinal_sound_speed_of_a_polycrystal_in_km/s": 9.51, "shear_sound_speed_of_a_polycrystal_in_km/s": 5.36, "Debye_mean_of_the_sound_speeds_in_km/s": 5.86, "highest_sound_speed_in_any_direction_in_km/s": 10.38, "lowest_sound_speed_in_any_direction_in_km/s": 4.05, "acoustic_impedance_of_a_polycrystal_in_MRayl": 32.8, "Debye_temperature_from_the_elastic_constants_in_K": 816, "least_lattice_thermal_conductivity_at_300_K_by_Cahill's_model_in_W/(m_K)": 1.63, "lattice_thermal_conductivity_at_300_K_by_Slack's_formula_in_W/(m_K)": 17.1}, "structure": {"origin_choice": 2, "cell": {"a": 8.182}, "sites": [["Mg", "8a", 0.125, 0.125, 0.125], ["Al", "16d", 0.5, 0.5, 0.5], ["O", "32e", 0.2637, 0.2637, 0.2637]], "relaxed_in": "BEEF-vdW", "starting_structure": "a measured one from the Crystallography Open Database"}, "notes_on_the_results": {"notes": ["Sound, from the elastic constants by VASP's BEEF-vdW: in a polycrystal 9.51 km/s lengthwise and 5.36 in shear, from a bulk modulus of 180 GPa, a shear modulus of 99.1 GPa and a density of 3.45 g/cm³. Its acoustic impedance is 32.8 MRayl.", "The three waves' speeds in km/s are 8.60, 6.47 and 6.47 along a. Over all directions they range from 4.05 to 10.38.", "Debye temperature: 816 K, from a mean speed of 5.86 km/s, which is over the single crystal's directions and weights the slowest waves most.", "Cahill's model gives 1.63 W/(m K) at 300 K for the conductivity that its lattice would have as a glass, which is roughly the least that it could have.", "Slack's formula gives 17 W/(m K) at 300 K, for 14 atoms in the primitive cell and a Grüneisen parameter of 1.58, which is only guessed from Poisson's ratio, 0.27. No scattering of phonons was calculated."]}, "run_times": {"this_calculation": ["The learned potential PET-OMat, finite-difference Hessian to precondition DFT's relaxation, 2 runs (14 atoms): 13 to 14 s each on 4 vCPUs (Intel Xeon).", "VASP, BEEF-vdW relaxation in a fixed cell for the elastic constants, 2 runs (14 atoms, 5×5×5 k-mesh, 3 steps): 2.6 to 2.7 min each on 16 vCPUs (AMD EPYC).", "Together these used 87 vCPU-minutes."]}}